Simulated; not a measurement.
{"formula": "CuIrSiS4", "space_group": "Imma", "property": "surface energy and band edges", "of": {"face": "(1 0 1)", "terminations": ["Si, with Cu at 0.67 Å beneath it as cut", "Cu, with 3 S at 0.76 Å beneath it as cut"]}, "method": {"name": "r²SCAN on a slab, with HSE06 for the band edges that are marked so", "program": "dft", "known_error": "In our tests on ten faces, ionisation energies were on average 0.4 eV off in HSE06 and 0.8 in r²SCAN, and up to 1.1 and 1.7 too low (MgO), and seven faces' affinities 0.3 and 0.4 eV off on average, and up to 0.9 and 1.2; the surface energy is untested."}, "notes": ["The band edges given are the crystal's own.", "Broken Si–S bonds may be left dangling, and a face that rebonds can have a far lower energy and other band edges.", "The surface stress is rough: in our test on one face of a metal, it went from 0.8 to 1.9 N/m with the mesh and the thickness.", "The cut breaks 7.2 Si–S (2.28 to 2.36 Å) and 4.8 Cu–S (2.27 Å) bonds per nm², for the two new faces together.", "The slab's two sides differ, so its energy and stress are their means, and any pair of numbers is in the order of the terminations.", "The slab is bare and stoichiometric. A learned potential (PET-OMat) chose its cut and starting positions, from which r²SCAN relaxed it, with its middle held. A reconstruction may have been missed.", "The values leave out spin–orbit coupling.", "The remaining notes are on the crystal's structure and ground state.", "r²SCAN puts Cu's and Ag's filled d levels too high, so such a compound's gap is typically 0.6 to 1.1 eV too narrow, and can close."], "caution": "Some of these results are doubtful; see the notes after them.", "values": {"mean_surface_energy_J_per_m2": 0.87, "ionisation_energy_eV": [5.27, 6.2], "electron_affinity_eV": [3.87, 4.8], "ionisation_energy_hse06_eV": [5.75, 6.57], "electron_affinity_hse06_eV": [3.69, 4.51], "work_function_eV": [5.13, 6.05], "mean_tensile_surface_stress_averaged_over_directions_N_per_m": -0.2, "outer_atoms_move_out_from_slab_middle_A": [{"Si": 0.04}, {"Cu": -0.95}]}, "structure": {"cell": {"a": 6.84, "b": 7.052, "c": 9.648}, "sites": [["Cu", "4e", 0, 0.25, 0.6207], ["Si", "4c", 0.25, 0.25, 0.25], ["Ir", "4a", 0, 0, 0], ["S", "8h", 0, -0.02, 0.7559], ["S", "8i", 0.2284, 0.25, 0.0139]], "relaxed_in": "r²SCAN", "starting_structure": "a guess, made by putting other elements into a known structure and scaling its cell", "slab": {"atoms": 42, "thickness_A": 16.7, "surface_cell": {"a": 6.88, "b": 6.88, "gamma": 61.6}}}, "ground_state": {"method": "r²SCAN", "program": "dft", "energy_above_hull_meV_per_atom": 0, "magnetic_order": "none"}, "notes_on_the_results": {"notes": ["The slab has next to no gap, because its faces have states of their own or charge passes between them. Moments or a larger reconstruction could open a gap and lower the energy.", "The band edges in HSE06 rest on its gap for the crystal, of 2.06 eV. In our tests on eight semiconductors of Ru or Ir, HSE06's gaps were 0.3 eV wider than measured on average, and r²SCAN's were the nearer in six.", "HSE06 was run on a mesh that is coarse for a slab with no gap, so its band edges are less sure.", "Another cut of this face gives 0.88 J/m²."]}, "run_times": {"this_property": ["The learned potential PET-OMat, first guess at the structure, which DFT may not use (14 atoms): 15 s on 4 vCPUs (AMD EPYC).", "The learned potential PET-OMat, screening and relaxations of candidate slabs, 3 runs (at most 128 atoms): from 89 s (1 face) to 8.5 min (12 faces) on 16 vCPUs, summing to 12 min.", "r²SCAN single point, 22 runs: from 13 s (56 atoms, 6 k-points, cell with vacuum) to 4.6 min (70 atoms, 64 k-points, cell with vacuum) on 16 vCPUs, summing to 20 min.", "r²SCAN single point, 6 runs: from 8 s (14 atoms, 45 k-points) to 20 s (28 atoms, 45 k-points) on 4 vCPUs (Intel Xeon), summing to 82 s.", "r²SCAN relaxation in a fixed cell, 9 runs (cell with vacuum): from 14 s (28 atoms, 9 k-points, 8 steps) to 2.4 min (140 atoms, 4 k-points, 5 steps) on 16 vCPUs, summing to 11 min.", "r²SCAN single point with band energies, 4 runs (cell with vacuum): from 57 s (42 atoms, 64 k-points, bands at 13 k-points) to 6.5 min (140 atoms, 9 k-points, bands at 12 k-points) on 16 vCPUs, summing to 12 min.", "r²SCAN single point with band energies, 2 runs (14 atoms, bands at 1 k-point): 6 s (3×3×3 k-mesh) and 8 s (4×4×4 k-mesh) on 4 vCPUs (Intel Xeon).", "HSE06 single point with band energies (14 atoms, 4×4×4 k-mesh, bands at 3 k-points): 32 s on 16 vCPUs (AMD EPYC).", "HSE06 single point, 4 runs (cell with vacuum): from 48 s (28 atoms, 9 k-points) to 6.2 min (84 atoms, 4 k-points) on 16 vCPUs, summing to 14 min.", "Together these used 19 vCPU-hours.", "These runs were for 6 cuts of its faces together."]}}